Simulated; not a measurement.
{"formula": "MgNi4Cu", "space_group": "F-43m", "property": "orbital make-up of the electronic states", "method": {"name": "r²SCAN, with Löwdin's projections of the states", "program": "our DFT code", "known_error": "In our tests on 61 crystals, our DFT code and VASP agreed within 0.05 eV on a centre and 1 point on a share nine times in ten, but another choice of orbitals often changes a share by 10 to 60% of itself, and typically moves a centre by 0.1 eV, or by 0.3 for an early metal's d and 0.7 for a metal's p."}, "notes": ["Our DFT code projects the states on free atoms' orbitals, made orthogonal by Löwdin's method, and our own script averages over energy, so counts and shares are approximate.", "A shell's centre is the mean energy of the middle 80% of its filled states, over all its element's atoms, and its marks are the means around their 10% and 90% points. Its count includes its share of the bonds, so a formally empty shell has one too.", "Energies are from the Fermi level, and states are counted down to −12 eV. A shell may have gaps between its marks, so its centre is a mean and needn't be a level. Weight in a distant band can pull a mark far out, and the centre too.", "Densities of states are of both spins, and are converged to about 5%, except beside narrow peaks and in dips. Those at the Fermi level are averaged over about 0.1 eV, so beside a steep edge they take in its tail.", "The rest of the states lies in shells that aren't named, such as most elements' outer s, or in no orbital, as between the atoms. Most metals' empty p shells aren't projected on, so their neighbours' counts and shares take in part of that weight."], "caution": "The crystal's structure or ground state is in some doubt; see the notes after the results.", "values": {"filled_shells": {"Ni 3d": {"electrons_per_atom": 8.9, "centre_eV": -1.93, "lower_mark_eV": -3.8, "upper_mark_eV": -0.5}, "Cu 3d": {"electrons_per_atom": 9.8, "centre_eV": -2.57, "lower_mark_eV": -3.7, "upper_mark_eV": -1.2}}, "states_at_the_fermi_level_per_eV_per_atom": 0.65, "mean_states_per_eV_per_atom_in_ranges_from_the_fermi_level": {"−1.5 to 0 eV": 2.0, "−0.3 to 0 eV": 0.97, "0 to 0.3 eV": 0.63, "0 to 1.5 eV": 0.49}, "shares_at_the_fermi_level_percent": {"Ni 3d": 81, "Cu 3d": 2, "the rest": 17}, "states_at_the_fermi_level_per_eV_per_atom_of_its_element": {"Ni 3d": 0.78, "Cu 3d": 0.083}}, "structure": {"cell": {"a": 6.607}, "sites": [["Mg", "4a", 0, 0, 0], ["Ni", "16e", 0.6247, 0.6247, 0.6247], ["Cu", "4c", 0.25, 0.25, 0.25]], "relaxed_in": "r²SCAN", "starting_structure": "a calculated one from the Alexandria database"}, "ground_state": {"method": "r²SCAN", "program": "our DFT code", "energy_above_hull_meV_per_atom": 87, "magnetic_order": "ferromagnetic", "kind_of_order_is_decided_in_this_method": false}, "notes_on_the_results": {"notes": ["Within 1.5 eV of the Fermi level the density of states, per eV and atom and averaged over about 0.1 eV, is highest (3.48) at −0.95 eV. It stays above half of that from −1.48 to −0.43 eV. Within 1.5 eV of the Fermi level it is lowest (0.35) at +1.05 eV.", "The remaining notes are on the crystal's structure and ground state.", "The magnetic order is undecided, since the lowest states are too close to rank with confidence. DFT often gives a metal weak moments that the real one lacks, so this one's may not be real."]}, "run_times": {"this_property": ["Our DFT code, r²SCAN single point with density of states (6 atoms, 9×9×9 k-mesh, 17×17×17 k-mesh for the density of states, spin-polarised): 61 s on 4 vCPUs (AMD EPYC)."]}}